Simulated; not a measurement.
{"formula": "Ca2PbHfO6", "space_group": "P2_1/c", "property": "band gap", "method": {"name": "HSE06, without phonons or spin–orbit coupling, but for the values that name the coupling", "program": "dft", "known_error": "In our tests on 150 semiconductors to which it gave 1 to 4 eV, HSE06 missed the measured gap by 0.3 eV on average, and was up to about 1 eV too narrow in ionic ones."}, "notes": ["The change that spin–orbit coupling makes to the gap is from HSE06 made self-consistent with it.", "Coordinates of k are in the reciprocal axes of the conventional cell."], "structure": {"cell": {"a": 5.601, "b": 5.817, "c": 9.803, "beta": 124.64}, "sites": [["Ca", "4e", 0.2325, 0.0555, 0.7476], ["Pb", "2a", 0, 0, 0], ["Hf", "2d", 0.5, 0, 0.5], ["O", "4e", 0.1423, 0.1918, 0.4429], ["O", "4e", 0.2479, 0.7047, 0.4364], ["O", "4e", 0.3706, 0.0481, 0.256]], "relaxed_in": "r²SCAN", "starting_structure": "a calculated one from the Alexandria database"}, "values": {"band_gap_eV": 3.9, "gap_type": "indirect", "valence_top_at": "zone-boundary point k = (0.5, 0, 0)", "conduction_bottom_at": "Γ", "least_direct_gap_eV": 4.13, "least_direct_gap_at": "Γ", "band_gap_with_spin_orbit_eV": 3.89, "least_direct_gap_with_spin_orbit_eV": 4.15}, "ground_state": {"method": "r²SCAN", "program": "dft", "energy_above_hull_meV_per_atom": 15, "band_gap_eV": 2.94, "band_gap_with_spin_orbit_eV": 2.94, "magnetic_order": "none"}, "run_times": {"this_property": ["HSE06 single point with band energies, 2 runs (20 atoms): 23 s (18 k-points, bands at 1 k-point) and 35 s (36 k-points, bands at 10 k-points) on 16 vCPUs (Intel Xeon).", "HSE06+SOC single point with band energies (20 atoms, 18 k-points, bands at 1 k-point): 83 s on 32 vCPUs (Intel Xeon).", "Together these used 60 vCPU-minutes."]}}